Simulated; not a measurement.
{"formula": "AgAuSbTe3", "space_group": "P2_1/m", "property": "electric field gradients and quadrupole couplings", "method": {"name": "r²SCAN+rVV10", "program": "dft", "known_error": "These runs use's own PAW data, which differ from the ground state's."}, "notes": ["The gradients are for atoms at rest. Vzz is the tensor's principal value of largest size. A coupling is the size of eQVzz/h, for the isotope's tabulated quadrupole moment Q (Stone, IAEA, INDC(NDS)-0833, 2021). A site's number counts its element's sites in the structure's order.", "Spin–orbit coupling is left out, which can move the gradients at and beside Au, Sb and Te. In our tests it moved some heavy elements' by next to nothing, and Bi's in Bi₂Se₃ by over half."], "caution": "Some of these results are doubtful; see the notes after them.", "values": {"sites": {"Ag": {"Vzz_1e21_V_per_m2": -5.04, "asymmetry": 0.23}, "Au": {"Vzz_1e21_V_per_m2": -25.1, "asymmetry": 0.9, "Vzz_axis": "along b", "isotope": "197Au", "quadrupole_coupling_size_MHz": 332, "highest_NQR_line_MHz": 187}, "Sb": {"Vzz_1e21_V_per_m2": -7.66, "asymmetry": 0.29, "isotope": "121Sb", "quadrupole_coupling_size_MHz": 101, "highest_NQR_line_MHz": 29.7}, "Te1": {"Vzz_1e21_V_per_m2": -17.2, "asymmetry": 0.05}, "Te2": {"Vzz_1e21_V_per_m2": -23.4, "asymmetry": 0.05}, "Te3": {"Vzz_1e21_V_per_m2": 17.4, "asymmetry": 0.29}}}, "structure": {"cell": {"a": 8.296, "b": 4.359, "c": 9.149, "beta": 94.92}, "sites": [["Ag", "2e", 0.1412, 0.25, 0.161], ["Au", "2e", 0.6015, 0.25, 0.5011], ["Sb", "2e", 0.6437, 0.25, 0.1755], ["Te", "2e", 0.1046, 0.25, 0.8511], ["Te", "2e", 0.2108, 0.25, 0.4679], ["Te", "2e", 0.6196, 0.25, 0.8578]], "relaxed_in": "r²SCAN+rVV10", "starting_structure": "a calculated one from the Alexandria database"}, "ground_state": {"method": "r²SCAN+rVV10", "program": "dft", "energy_above_hull_meV_per_atom": 45, "magnetic_order": "none"}, "notes_on_the_results": {"notes": ["By Löwdin's projections in the DFT code, Au's d orbitals hold 9.66 electrons, and dxy + dx²−y² − (dxz + dyz)/2 − dz² is +0.08, with z along the axis of Vzz. These counts move charge from anions to cations, so they compare only between sites with like neighbours, and to about 0.03 electron. A positive imbalance makes Vzz more positive, but uneven p orbitals, which aren't counted, often outweigh it.", "The gradient at Au is less sure than the known error says. Those of linear gold(I) were 11 to 38% too small, and those of square-planar gold(III) up to 1.9 mm/s off, most of all where the measured one is near zero.", "At Ag, Sb, Te1, Te2 and Te3, a coarser mesh of k-points may change the gradient by up to a quarter, or by 0.04 × 10²¹ V/m² where it is small.", "Where the asymmetry is near 1, Vzz's sign and axis say little."]}, "run_times": {"this_property": ["r²SCAN+rVV10 single point with electric field gradients (12 atoms, 560 k-points): 2.6 min on 16 vCPUs (Intel Xeon).", "r²SCAN+rVV10 single point with electric field gradients on a coarser k-mesh as a check (12 atoms, 300 k-points): 2.3 min on 4 vCPUs (Intel Xeon).", "r²SCAN+rVV10 single point (12 atoms, 300 k-points): 19 s on 16 vCPUs (AMD EPYC).", "Together these used 57 vCPU-minutes."]}}